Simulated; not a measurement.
{"step": "RuO(tmm)* → RuO* + tmm*", "abbreviations": {"tmm": "trimethylenemethane, C4H6"}, "face": "Ru(0001)", "about": "Part of a network of reactions for the thermal atomic layer deposition of Ru on itself. The slab was cut from the crystal at rev-vdW-DF2's lattice (a = 2.711, c = 4.276 Å), and is 6.4 Å thick, with its lowest 50% of atoms held. In rev-vdW-DF2's tests of this slab with Cl, CO and an adatom, a finer k-mesh than the energies' moved an energy of adsorption by up to 0.01 eV (0.5%), a wider cell (where the site was the same) by 0.01 eV (0.6%), and more held layers by 0.07 eV (3.3%), where the percentages are of those energies' mean size.", "method": "Plane-wave PAW DFT in our DFT code. rev-vdW-DF2 made the structures and vibrations, from starts that learned potentials proposed, and r²SCAN+rVV10, optB88-vdW and RPBE are single points on those structures. optB88-vdW is close kin to rev-vdW-DF2, so their agreement shows little, and RPBE has no dispersion, so it binds large fragments too weakly. A star marks what is adsorbed. Each fragment is alone in its cell on a clean face, where a film that grows is crowded and rough. Energies are electronic, with no zero-point energy unless they say so. The slab is Ru64, with its lowest 32 atoms held, in a cell of 1.02 nm² by 22.5 Å, with a dipole correction. Its k-mesh is 2×2 shifted for structures and 3×3 shifted for energies, which are extrapolated from a Gaussian smearing of 0.2 eV. Each energy had a search for lower electronic states. rev-vdW-DF2's also tested for a magnet, and the other methods have spin only where it found one. Wavenumbers are with the slab held still, so by the reduced mass the stretch of a bond to one of its atoms is too low, by up to about half where that atom is much the lighter. Reactants and products are each at their lowest found, and apart, from runs that aren't among those timed here. Atoms count as bonded within 1.22 times the sum of their covalent radii plus 0.1 Å, and hollows of different stacking aren't told apart.", "search": "The learned potential PET-MAD began 64 scans, and refined the lowest, which it also tried at 24 other places. Another learned potential climbed from 32 copies of the lowest tops. DFT tried 2 of the lowest paths, and a lower one may exist. Moves between sites and conformers are taken to be faster than the step. One calculator jumped between all these structures, which is the likely cause of any warning on its trajectory's energy.", "known_errors": ["Against 15 barriers of small molecules on Ru, Rh, Ir and NiAl, derived from measurements (three are those of functionals that match molecular beams, one of them RPBE), the mean absolute error was 0.41 eV (46% of the mean size) in rev-vdW-DF2, 0.50 (55%) in r²SCAN+rVV10, 0.35 (39%) in optB88-vdW and 0.16 (18%) in RPBE. On average rev-vdW-DF2 put the 7 from the gas 0.56 eV (77%) too low, the 5 splittings on the surface 0.29 eV (31%) too low and the 3 recombinations 0.28 eV (22%) too high. In rev-vdW-DF2, 29 differences between them of over 0.2 eV (0.87 on average) were 58% off, and 86% had the right sign. So rev-vdW-DF2 missed our pass mark (0.2 eV and 25%, with differences under 50% off and 85% right in sign). RPBE met it. Trends between faces are barely tested. No measured case had a halogen, a precursor or a large ligand, or was on Mo or a silicide.", "In all 26 whole reactions that were checked against tabulated enthalpies (of metal halides, carbonyls and RuO₄), all four methods put the way from the gaseous precursor to the film too far uphill, by a mean 1.6 to 1.9 eV a molecule (47% to 57% of the mean size). Their spread doesn't show this error, and how it's shared among the steps is unknown.", "A random 162 steps were searched again on PET-MAD alone, about three times as hard and from another seed. In rev-vdW-DF2 its top was over 0.1 eV lower (about 14% of a typical barrier) in 24, and that much higher in 11. Only 10 of the lower ones were converged saddles that lead to the products, and those were at most 0.5 eV lower.", "As a test of the program alone, VASP made r²SCAN+rVV10 single points on the same structures for 1099 steps of smaller fragments without spin. Its barriers differed from our DFT code's by a mean 0.004 eV (0.6% of their mean size), and by at most 0.03."], "outcome": "The top is a saddle that was converged on DFT's forces, with a negative curvature along its mode. DFT relaxations from its two sides gave the structures before and after it. Those could stop at 0.05 eV/Å, so either may be a shelf and no true minimum.", "top_above_the_reactants_eV": {"rev-vdW-DF2": 0.72, "r²SCAN+rVV10": 0.87, "optB88-vdW": 0.59, "RPBE": 0.46, "range": "0.41 eV, 62% of their mean size (0.28 eV without RPBE)"}, "reaction_energy_eV": {"rev-vdW-DF2": 0.02, "r²SCAN+rVV10": 0.16, "optB88-vdW": -0.12, "RPBE": -0.36, "range": "0.52 eV, 315% of their mean size (0.28 eV without RPBE)", "signs": "differ"}, "rates": {"about": "By transition-state theory, at kT/h over the highest in free energy of the top and the two sides, with no tunnelling, diffusion or count of equivalent paths. Where two fragments meet, a constant is per site, and is to be multiplied by both coverages. The adsorbate's atoms vibrate harmonically on a rigid slab, with imaginary modes and those under 50 cm⁻¹ raised to that, which understates the entropy of what is loosely bound.", "°C": [200, 300, 400], "forward": {"rev-vdW-DF2_zero_point_change_to_the_top_eV": 0.05, "rev-vdW-DF2_prefactor_over_the_top_at_300_°C_per_s": "2.6e+13", "log10_rate_constant_per_s": {"rev-vdW-DF2": [5.1, 6.6, 7.6], "r²SCAN+rVV10": [3.6, 5.3, 6.6], "optB88-vdW": [6.5, 7.7, 8.6], "RPBE": [7.9, 8.9, 9.6], "range": [4.3, 3.6, 3.0], "range_without_RPBE": [2.9, 2.4, 2.0]}}, "backward": {"rev-vdW-DF2_zero_point_change_to_the_top_eV": -0.03, "rev-vdW-DF2_prefactor_over_the_top_at_300_°C_per_s": "4.1e+12", "log10_rate_constant_per_s": {"rev-vdW-DF2": [5.5, 6.8, 7.7], "r²SCAN+rVV10": [5.4, 6.6, 7.6], "optB88-vdW": [5.3, 6.6, 7.5], "RPBE": [4.3, 5.8, 6.8], "range": [1.2, 1.0, 0.9], "range_without_RPBE": [0.2, 0.2, 0.2]}}}, "in_rev-vdW-DF2": {"apart": {"RuO(tmm)*": "Ru to 4 Ru; C to 3 Ru (×2); C to 1 Ru; O to 1 Ru", "RuO*": "Ru to 3 Ru", "tmm*": "C to 1 Ru (×3)"}, "along_the_path": {"before": {"eV_against_the_top_on_the_structures_mesh": -0.13, "parting_Ru1–C2_Å": 2.26, "bonded": "Ru to 3 Ru; C to 1 Ru (×3)"}, "top": {"eV_against_the_top_on_the_structures_mesh": 0.0, "parting_Ru1–C2_Å": 2.83, "bonded": "Ru to 3 Ru; C to 1 Ru (×4)"}, "after": {"eV_against_the_top_on_the_structures_mesh": -0.25, "parting_Ru1–C2_Å": 3.88, "bonded": "Ru to 3 Ru; C to 1 Ru (×2); C to 2 Ru (×2)"}}, "at_the_top": {"bonds_to_the_slab_Å": {"Ru1–Ru(s)": [2.36, 2.4, 2.61], "C2–Ru(s)": [2.19], "C5–Ru(s)": [2.35], "C6–Ru(s)": [2.19], "C9–Ru(s)": [2.21]}, "own_bonds_Å": {"C2–C5": 1.47, "C5–C6": 1.46, "C5–C9": 1.43, "Ru1–O12": 1.7}, "bader_charge_e": -0.46, "bader_charges_e": {"Ru1": 0.61, "C2": -0.17, "C5": -0.06, "C6": -0.17, "C9": -0.17, "O12": -0.69}, "work_function_eV": {"clean": 5.3, "with_it": 5.28}, "d_band_centre_of_the_bonded_atoms_when_clean_eV": -1.46, "largest_move_of_a_slab_atom_Å": 0.18, "wavenumbers_cm-1": "53i 64 80 86 117 162 175 194 328 346 373 398 456 580 617 658 728 824 872 880 935 977 985 1016 1031 1273 1292 1390 1410 1418 2864 2935 2955 2976 3024 3058", "structure_Å": "Ru1 0.00 0.00 1.84; C2 2.34 -1.53 2.22; H3 3.39 -1.21 2.37; H4 1.74 -1.07 3.03; C5 2.19 -3.00 2.16; C6 0.85 -3.59 2.17; H7 0.82 -4.63 2.54; H8 0.08 -2.97 2.65; C9 3.37 -3.81 2.17; H10 4.29 -3.36 2.53; H11 3.25 -4.87 2.46; O12 -0.34 0.19 3.50; Ru(s) -1.13 -1.09 0.02; Ru(s) 1.72 -1.03 0.17; Ru(s) 0.34 1.46 0.01; Ru(s) 3.06 -3.41 0.02; Ru(s) 0.33 -3.43 0.06"}}, "run_times": ["a search for a fragment's poses with the learned potential PET-MAD (76 atoms): 202 s on 16 vCPUs (AMD EPYC).", "a search for a step's saddles with the learned potential PET-MAD (76 atoms): 2,189 s on 16 vCPUs (AMD EPYC).", "rev-vdW-DF2 search for a saddle and its ends in our DFT code, with the learned potential PET-MAD choosing the steps, 3 runs (76 atoms): 398 to 638 s each on 16 vCPUs (AMD EPYC).", "rev-vdW-DF2 relaxation of a slab in our DFT code (64 atoms): 29 s on 16 vCPUs (AMD EPYC).", "rev-vdW-DF2 single point on a slab in our DFT code, with a search for lower electronic states, 3 runs (64 to 76 atoms): 16 to 371 s each on 16 vCPUs (AMD EPYC).", "r²SCAN+rVV10 single point on a slab in our DFT code, with a search for lower electronic states, 2 runs (64 to 76 atoms): 130 to 246 s each on 16 vCPUs (AMD EPYC).", "optB88-vdW single point on a slab in our DFT code, with a search for lower electronic states, 2 runs (64 to 76 atoms): 32 to 74 s each on 16 vCPUs (AMD EPYC).", "RPBE single point on a slab in our DFT code, with a search for lower electronic states, 2 runs (64 to 76 atoms): 24 to 49 s each on 16 vCPUs (AMD EPYC).", "searches for saddles and their ends with a learned potential, and not DFT (76 atoms): 24 s on one shared H100.", "rev-vdW-DF2 force constants of an adsorbate by finite differences in our DFT code, 2 runs (76 atoms): 575 to 694 s each on 16 vCPUs (AMD EPYC)."]}